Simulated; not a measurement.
{"formula": "Ba7Mn8V2O10F23", "space_group": "Cmmm", "property": "orbital make-up of the electronic states", "method": {"name": "r²SCAN+U (U = 1.7 eV on Mn and 1 eV on V), with Löwdin's projections of the states", "program": "our DFT code", "known_error": "In our tests on eleven compounds of Cr to Ni, VASP's U, which acts on other orbitals than our DFT code's, gave the d states 1 to 9 points more of the valence edge, in one made the lowest empty state another band's, and moved the d states' centre up by up to 0.4 eV and the anion's p down by up to 0.6 in the five where those were compared, while another choice of orbitals often changes a share by 10 to 60% of itself."}, "notes": ["Our DFT code projects the states on free atoms' orbitals, made orthogonal by Löwdin's method, and our own script averages over energy, so counts and shares are approximate.", "A shell's centre is the mean energy of the middle 80% of its filled states, over all its element's atoms, and its marks are the means around their 10% and 90% points. Its count includes its share of the bonds, so a formally empty shell has one too.", "What a shell has below the lowest energy that is counted, as in the 2s bands of N, O and F, is left out, so its count can be short.", "Energies are from the Fermi level, and states are counted down to −12 eV, or −17 for Ba 5p. A shell may have gaps between its marks, so its centre is a mean and needn't be a level. Weight in a distant band can pull a mark far out, and the centre too.", "The U lowers the filled states of the shell that it acts on and raises the empty ones, so these figures depend on its size.", "Densities of states are of both spins, and are converged to about 5%, except beside narrow peaks and in dips. Those at the Fermi level are averaged over about 0.1 eV, so beside a steep edge they take in its tail.", "The rest of the states lies in shells that aren't named, such as most elements' outer s, or in no orbital, as between the atoms. Most metals' empty p shells aren't projected on, so their neighbours' counts and shares take in part of that weight.", "The empty d shell of Ba is projected on for the shares, and not for the counts.", "The d shell of Ba is wide enough to take in part of the neighbours' states, so its weight at the Fermi level can be too high.", "These states are calculated without spin–orbit coupling, which would split Ba 5p.", "The remaining notes are on the crystal's structure and ground state.", "r²SCAN+U can choose the wrong magnetic order, or give one to a crystal that really has none."], "caution": "The crystal's structure or ground state is in some doubt; see the notes after the results.", "values": {"filled_shells": {"Ba 5p": {"electrons_per_atom": 5.9, "centre_eV": -12.03, "lower_mark_eV": -12.2, "upper_mark_eV": -10.9}, "Mn 3d": {"electrons_per_atom": 5.0, "centre_eV": -3.3, "lower_mark_eV": -6.2, "upper_mark_eV": -1.1}, "V 3d": {"electrons_per_atom": 2.9, "centre_eV": -4.75, "lower_mark_eV": -5.9, "upper_mark_eV": -3.1}, "O 2p": {"electrons_per_atom": 5.0, "centre_eV": -3.98, "lower_mark_eV": -6.0, "upper_mark_eV": -2.2}, "F 2p": {"electrons_per_atom": 5.7, "centre_eV": -5.06, "lower_mark_eV": -6.4, "upper_mark_eV": -3.8}}, "states_at_the_fermi_level_per_eV_per_atom": 0.069, "mean_states_per_eV_per_atom_in_ranges_from_the_fermi_level": {"−1.5 to 0 eV": 0.17, "−0.3 to 0 eV": 0.067, "0 to 0.3 eV": 0.052, "0 to 1.5 eV": 0.04}, "shares_at_the_fermi_level_percent": {"Mn 3d": 50, "O 2p": 28, "F 2p": 10, "V 3d": 7, "Ba 5d": 1, "the rest": 5}, "states_at_the_fermi_level_per_eV_per_atom_of_its_element": {"Ba 5d": 0.003, "Mn 3d": 0.22, "V 3d": 0.11, "O 2p": 0.097, "F 2p": 0.015}}, "structure": {"cell": {"a": 10.652, "b": 22.743, "c": 6.019}, "sites": [["Ba", "2a", 0, 0, 0], ["Ba", "4j", 0, 0.1286, 0.5], ["Ba", "8p", 0.202, 0.3696, 0], ["Mn", "4f", 0.25, 0.25, 0.5], ["Mn", "4h", 0.2003, 0, 0.5], ["Mn", "4i", 0, 0.2162, 0], ["Mn", "4l", 0, 0.5, 0.2635], ["V", "4j", 0, 0.368, 0.5], ["O", "4h", 0.3788, 0, 0.5], ["O", "8n", 0, 0.4122, 0.2609], ["O", "8q", 0.1325, 0.3268, 0.5], ["F", "2d", 0, 0, 0.5], ["F", "4g", 0.379, 0, 0], ["F", "4i", 0, 0.1255, 0], ["F", "4i", 0, 0.304, 0], ["F", "16r", 0.1433, 0.2052, 0.2504], ["F", "16r", 0.1672, 0.0632, 0.2642]], "relaxed_in": "r²SCAN+U (U = 1.7 eV on Mn and 1 eV on V)", "starting_structure": "a calculated one from the Open Quantum Materials Database"}, "ground_state": {"method": "r²SCAN+U", "program": "our DFT code", "energy_above_hull_meV_per_atom": 0, "magnetic_order": "ferrimagnetic", "kind_of_order_is_decided_in_this_method": false}, "notes_on_the_results": {"notes": ["Within 1.5 eV of the Fermi level the density of states, per eV and atom and averaged over about 0.1 eV, is highest (0.46) at −1.30 eV. It stays above half of that from −1.43 to −1.02 eV. Within 1.5 eV of the Fermi level it is lowest (0.000) at +1.35 eV.", "The remaining notes are on the crystal's structure and ground state.", "The magnetic order is undecided, since the lowest states are too close to rank with confidence.", "The electrons with a U may settle in several states, and this is the lowest that a search found in this cell.", "The ground state's Fermi level lies about 0.2 eV above a gap of about 0.4 eV, with 1 electron between them for every 50 atoms, and about 0.8 eV below a gap of about 1.2 eV, with 3 holes between them for every 50 atoms.", "The crystal comes out as a metal with its U, which suits insulators: a U favours moments, and an order of charges or orbitals that would open a gap can be missed."]}, "run_times": {"this_property": ["Our DFT code, r²SCAN+U single point with density of states, 2 runs (50 atoms, 96 k-points, 539-point k-mesh for the density of states, spin-polarised): 7.7 to 10 min each on 16 vCPUs (AMD EPYC).", "Of these, the runs added for the analysis of the shells (methods run: r²SCAN+U) used 2.0 vCPU-hours.", "Of these, the runs added for the analysis of the Fermi level (methods run: r²SCAN+U) used 2.7 vCPU-hours.", "A calculation may also rest on runs that weren't added for it."]}}